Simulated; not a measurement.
{"formula": "AgTiF5", "space_group": "Immm", "property": "effective masses", "method": {"name": "r²SCAN without spin–orbit coupling or phonons, as the bare bands' conductivity masses, averaged over each edge's carriers at 300 K", "program": "The DFT code and BoltzTraP2 26.3.1"}, "notes": ["A carrier's mass is the harmonic mean over directions.", "The distance to the next band is the least at one k-point, among the states within 0.1 eV of the edge.", "Values are capped at 50 mₑ. A heavier mass is only rough, and the interpolation's noise can make it far too light.", "Coordinates of k are in the reciprocal axes of the conventional cell.", "The remaining notes are on the crystal's structure and ground state.", "r²SCAN puts Cu's and Ag's filled d levels too high, so such a compound's gap is typically 1 to 2 eV too narrow, and can close."], "caution": "Some of these results are doubtful; see the notes after them.", "structure": {"cell": {"a": 3.897, "b": 6.775, "c": 8.36}, "sites": [["Ag", "2a", 0, 0, 0], ["Ti", "2c", 0.5, 0.5, 0], ["F", "2d", 0.5, 0, 0.5], ["F", "4h", 0, 0.274, 0.5], ["F", "4i", 0, 0, 0.281]], "relaxed_in": "r²SCAN", "starting_structure": "a calculated one from the Alexandria database"}, "values": {"electron_mass_mₑ": 3.1, "electron_masses_by_direction_mₑ": {"along a": 1.9, "along b": 2.3, "along c": "over 50"}, "electron_density_of_states_mass_mₑ": 7.0, "effective_density_of_conduction_states_at_300_K_per_cm3": 4.7e+20, "conduction_bottom_at": "zone-boundary point k = (0, 0.5, 0.5)", "distance_to_the_next_conduction_band_eV": 0.1, "hole_mass_mₑ": 2.8, "hole_masses_by_direction_mₑ": {"along c": 1.1, "along a": 10, "along b": 18}, "hole_density_of_states_mass_mₑ": 7.0, "effective_density_of_valence_states_at_300_K_per_cm3": 4.7e+20, "valence_top_at": "zone-boundary point k = (0.5, 0, 0.5)", "distance_to_the_next_valence_band_eV": 0.1}, "ground_state": {"method": "r²SCAN", "program": "dft", "energy_above_hull_meV_per_atom": 5, "magnetic_order": "none"}, "notes_on_the_results": {"notes": ["Electrons, whose edge lies at the zone-boundary point k = (0, 0.5, 0.5): 1.93 mₑ along a, 2.30 along b and 2600 along c, with a harmonic mean of 3.14. Their density-of-states mass, with all bands and valleys, is 7.03 mₑ. At the edge's own wavevector, the next band lies 0.19 eV higher. Among the states within 0.1 eV of the edge, that vertical distance falls to about 0.10 eV.", "The gap of these bands, 1.87 eV, is well under HSE06's with spin–orbit coupling, 3.31, so their edges may be other states than the real ones, or have other shapes."], "on_the_method": {"known_error": "We have no test on bands as narrow as its electrons', whose masses depend strongly on the functional, and whose real carriers often hop as small polarons."}}, "run_times": {"this_property": ["r²SCAN single point with band energies, 3 runs (7 atoms, 96 k-points): from 9 s (bands at 98 k-points) to 15 s (bands at 282 k-points) on 4 vCPUs (AMD EPYC), summing to 33 s.", "r²SCAN single point with band energies, 2 runs (7 atoms, 96 k-points, bands at 320 k-points): 7 s each on 16 vCPUs (AMD EPYC).", "BoltzTraP2, band interpolation and Boltzmann transport (7 atoms, 4 bands, 557 irreducible k-points): 14 s on 4 vCPUs (Intel Xeon).", "Together these used 6.9 vCPU-minutes."]}}